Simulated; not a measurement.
{"formula": "KClO4", "space_group": "F-43m", "property": "infrared spectrum", "method": {"name": "r²SCAN, from the harmonic vibrations at Γ and the Born charges", "program": "dft", "known_error": "In our tests of r²SCAN on 200 measured infrared and Raman lines of 41 crystals, half of the frequencies were within 1.6% and nine in ten within 7%, soft ones worst, but no intensity was compared with a measurement."}, "notes": ["Only a few kinds of bond are examined in naming a mode's motion, so it may also stretch others.", "The lines are at their harmonic, transverse frequencies, and a negative one is imaginary. Stability away from Γ wasn't calculated. Intensities are areas, averaged over directions and for a mole of the formula as it's written. A relative one has the largest as 100, and is null where symmetry forbids the line. Only the main shares of the kinetic energy are given.", "The remaining notes are on the crystal's structure and ground state.", "A real form can lie above another if it is made at high pressure or temperature. DFT can also misrank two forms, as r²SCAN puts rutile above anatase, and hcp Co above bcc.", "The gap in r²SCAN is typically 20 to 30% too narrow, by our tests."], "caution": "Some of these results are doubtful; see the notes after them.", "structure": {"cell": {"a": 7.459}, "sites": [["K", "4a", 0, 0, 0], ["Cl", "4b", 0.5, 0.5, 0.5], ["O", "16e", 0.3877, 0.3877, 0.3877]], "relaxed_in": "r²SCAN", "starting_structure": "a calculated one from the Materials Project"}, "values": {"infrared_active_lines": 3, "strongest_line_cm-1": null, "as_calculated_for_the_unstable_structure": {"strongest_line_cm-1": 1105, "its_intensity_km_per_mol": 1712, "total_intensity_km_per_mol": 2023, "highest_polar_longitudinal_frequency_cm-1": 1167, "lines": [{"frequency_cm-1": -90, "symmetry": "T1", "relative_intensity": null, "raman_active": false, "kinetic_energy": "O 100%", "motion": "turns ClO₄ groups"}, {"frequency_cm-1": 68, "symmetry": "T2", "relative_intensity": 9, "raman_active": true, "kinetic_energy": "K 72%, O 19%"}, {"frequency_cm-1": 456, "symmetry": "E", "relative_intensity": null, "raman_active": true, "kinetic_energy": "O 100%", "motion": "bends ClO₄ groups"}, {"frequency_cm-1": 623, "symmetry": "T2", "relative_intensity": 9, "raman_active": true, "kinetic_energy": "O 79%, Cl 21%", "motion": "bends ClO₄ groups"}, {"frequency_cm-1": 950, "symmetry": "A1", "relative_intensity": null, "raman_active": true, "kinetic_energy": "O 100%", "motion": "stretches Cl–O symmetrically"}, {"frequency_cm-1": 1105, "symmetry": "T2", "relative_intensity": 100, "raman_active": true, "kinetic_energy": "O 56%, Cl 44%", "motion": "stretches Cl–O antisymmetrically"}]}}, "ground_state": {"method": "r²SCAN", "program": "dft", "energy_above_hull_meV_per_atom": 86, "magnetic_order": "none"}, "notes_on_the_results": {"notes": ["By symmetry, the optical modes are A1 + E, seen in Raman spectra alone; 3T2, seen in both Raman and infrared spectra; and T1, seen in neither.", "No line or strength counts as a value, since the structure is unstable.", "The Born charges, as means over directions and each element's atoms, are 1.20 for K, 3.20 for Cl and −1.10 for O. A line's dipole needn't follow from the mean Born charges, since their principal values run from −1.81 to −0.75 for O. A flat surface's strongest phonon polariton, at which the permittivity is −1, lies at 1147 cm⁻¹.", "An imaginary frequency means that in r²SCAN the crystal would distort along that vibration. Moving the atoms along the vibration at 90i cm⁻¹ would lower the space group to I-4, R3 or Cm, or further, depending on how its components are combined.", "The remaining notes are on the crystal's structure and ground state.", "Another structure of this formula, a measured one (COD 9011079) in space group Pnma, lies 58 meV per atom below the crystal."]}, "run_times": {"this_property": ["r²SCAN DFPT Γ-point phonons, permittivity and Born charges with their ground state (6 atoms, 5×5×5 k-mesh, further k-points of its own for the field's response): 10 s on 4 vCPUs (AMD EPYC)."]}}